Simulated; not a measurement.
{"material": "amorphous Hf₀.₆Zr₀.₄O₂ on GaAs", "family": "amorphous insulators on silicon, germanium and other cubic channels", "design": {"channel": "GaAs", "host": "Hf", "guest": "Zr", "share": 0.4, "nitrogen": 0}, "what": "one periodic stack of amorphous Hf₀.₆Zr₀.₄O₂ and GaAs(001), with two interfaces", "formula": "Ga48Hf25Zr17As40O96", "method": "A stack is periodic, with two abrupt interfaces on GaAs(001), and has no native oxide, interlayer, hydrogen or fixed charge. Both of the channel's faces end in Ga. The insulator has just enough extra anions to take the electrons of the faces' cut bonds. The insulator was melted and quenched between the faces by the learned potential PET-MAD, with every mass set to 25 u, under restraints that keep the channel whole, its back bonds free of anions, the anions apart and the film unpolarised. Then r²SCAN relaxed it for up to about eight steps at one k-point, with the channel's inner planes held, and lined up the two sides by the potentials at their atoms. The insulator's edges are medians over 6 cells of the glass alone, which PET-MAD quenched and r²SCAN relaxed. They are from PBE0 with 1/ε∞ of exact exchange, in one snapshot of PET-MAD's zero-point and 300 K vibrations. The channel's edges are HSE06's at r²SCAN's lattice, with the valence edge raised as spin–orbit coupling raises r²SCAN's. The code is our DFT code, but for the channel's lattice and spin–orbit shift and the glass's ε∞, which are VASP's.", "check_against_measurements": {"summary": "This method failed its check, against internal photoemission from one group on 12 channels and photoemission from seven groups on silicon. Between channels, a change in the insulator's conduction edge over the channel's valence edge was 0.68 eV off (root mean square), where 0.5 was allowed and predicting no change gives 0.70. A change of insulator was 0.69 eV off for electrons, against 0.64, and 0.87 for holes, against 0.92. Without silica, both were about twice as far off as predicting no change. Against internal photoemission, the conduction edges of insulators other than silica lay 0.5 eV too low on silicon, on average, and 0.5 eV too high on germanium. Barriers for holes were 0.7 eV too high on average, and Al₂O₃'s and HfO₂'s on silicon 0.9 to 2.3 eV too high. Nine of the alloy channels weren't compared, SiGe among them. The channel's gap, which the barrier for electrons subtracts, is unchecked, as are the density, the permittivity and the bonds.", "properties": {}}, "caveats": ["The potential feels no long-range field, and it sets where the ions near the interface end up, and so the interface's dipole. Melting eight pairs again in r²SCAN moved their mean barriers by up to 0.7 eV, and the standard errors leave that out.", "A stack has a gap if r²SCAN gives it over 0.3 eV at its one k-point. The others are averaged in, and the mean is unsound if they are the majority.", "By our own rule, a cell is partly crystallised if its cations' strongest Bragg peak is over half a perfect crystal's. Glassy ones have 0.15 to 0.4 of it, and some lie between.", "The hybrid's gaps of these glasses can miss those of real films by about 2 eV either way. Silica's is 9.9 eV against a measured 8.9 (Afanas'ev and Stesmans, 2000)."], "this_stack": {"electron_barrier_ev": 2.11, "hole_barrier_ev": 2.455, "r2scan_gap_at_one_k_point_ev": 1.625}, "mean_of_all_stacks": {"electron_barrier_ev": 1.793, "hole_barrier_ev": 2.772, "percent_with_a_gap": 100.0}, "partly_crystallised": false, "strongest_bragg_peak_of_the_cations": 0.332, "mean_atom_of_the_channel_faces": {"bonds_to_insulator_anions": 2.0, "bonds_to_insulator_cations": 0.0, "bonds_along_the_face": 0.0, "share_with_under_four_bonds": 0.062}, "largest_force_left_ev_angstrom": 0.048, "quench_ps": 13.8, "structure_from_learned_potential": {"lattice_angstrom": [[11.336, 0.0, 0.0], [0.0, 11.336, 0.0], [0.0, 0.0, 31.724]], "sites_fractional": [["Ga", 0.9915, 0.9931, 0.4612], ["Ga", 0.2822, 0.2916, 0.4371], ["Ga", 0.9786, 0.4839, 0.4545], ["Ga", 0.2557, 0.7579, 0.4417], ["Ga", 0.4764, 0.9565, 0.4688], ["Ga", 0.7744, 0.3019, 0.4386], ["Ga", 0.4922, 0.5155, 0.4392], ["Ga", 0.7132, 0.7194, 0.4489], ["As", 0.1172, 0.3836, 0.4008], ["As", 0.3833, 0.1185, 0.408], ["As", 0.1128, 0.8825, 0.4059], ["As", 0.3742, 0.6381, 0.395], ["As", 0.6136, 0.3772, 0.3987], ["As", 0.8838, 0.1334, 0.4094], ["As", 0.6144, 0.8782, 0.409], ["As", 0.8743, 0.6254, 0.4066], ["Ga", 0.0016, 0.25, 0.3574], ["Ga", 0.2484, 0.0046, 0.3606], ["Ga", 1.0, 0.7506, 0.3594], ["Ga", 0.2473, 0.5026, 0.3559], ["Ga", 0.4947, 0.2399, 0.3571], ["Ga", 0.7497, 0.0035, 0.3625], ["Ga", 0.5073, 0.7604, 0.3561], ["Ga", 0.753, 0.5031, 0.3577], ["As", 0.125, 0.125, 0.3127], ["As", 0.375, 0.375, 0.3127], ["As", 0.125, 0.625, 0.3127], ["As", 0.375, 0.875, 0.3127], ["As", 0.625, 0.125, 0.3127], ["As", 0.875, 0.375, 0.3127], ["As", 0.625, 0.625, 0.3127], ["As", 0.875, 0.875, 0.3127], ["Ga", 0.0, 0.0, 0.268], ["Ga", 0.25, 0.25, 0.268], ["Ga", 0.0, 0.5, 0.268], ["Ga", 0.25, 0.75, 0.268], ["Ga", 0.5, 0.0, 0.268], ["Ga", 0.75, 0.25, 0.268], ["Ga", 0.5, 0.5, 0.268], ["Ga", 0.75, 0.75, 0.268], ["As", 0.125, 0.375, 0.2233], ["As", 0.375, 0.125, 0.2233], ["As", 0.125, 0.875, 0.2233], ["As", 0.375, 0.625, 0.2233], ["As", 0.625, 0.375, 0.2233], ["As", 0.875, 0.125, 0.2233], ["As", 0.625, 0.875, 0.2233], ["As", 0.875, 0.625, 0.2233], ["Ga", 0.0, 0.25, 0.1787], ["Ga", 0.25, 0.0, 0.1787], ["Ga", 0.0, 0.75, 0.1787], ["Ga", 0.25, 0.5, 0.1787], ["Ga", 0.5, 0.25, 0.1787], ["Ga", 0.75, 0.0, 0.1787], ["Ga", 0.5, 0.75, 0.1787], ["Ga", 0.75, 0.5, 0.1787], ["As", 0.125, 0.125, 0.134], ["As", 0.375, 0.375, 0.134], ["As", 0.125, 0.625, 0.134], ["As", 0.375, 0.875, 0.134], ["As", 0.625, 0.125, 0.134], ["As", 0.875, 0.375, 0.134], ["As", 0.625, 0.625, 0.134], ["As", 0.875, 0.875, 0.134], ["Ga", 0.9991, 0.0052, 0.0917], ["Ga", 0.2544, 0.2548, 0.0864], ["Ga", 0.0054, 0.4971, 0.0906], ["Ga", 0.2639, 0.7455, 0.0894], ["Ga", 0.5065, 0.9945, 0.0865], ["Ga", 0.7429, 0.2506, 0.087], ["Ga", 0.4987, 0.4972, 0.0867], ["Ga", 0.7525, 0.7454, 0.0914], ["As", 0.1367, 0.3988, 0.041], ["As", 0.3819, 0.126, 0.0405], ["As", 0.1366, 0.8847, 0.0517], ["As", 0.3857, 0.6279, 0.0397], ["As", 0.6191, 0.3738, 0.0373], ["As", 0.8788, 0.1279, 0.0454], ["As", 0.6504, 0.8684, 0.0422], ["As", 0.8755, 0.6169, 0.0483], ["Ga", 0.9928, 0.2752, 0.007], ["Ga", 0.2152, 0.0341, 0.0035], ["Ga", 0.0098, 0.7508, 0.0155], ["Ga", 0.2183, 0.5637, 0.9911], ["Ga", 0.4827, 0.2553, 0.9877], ["Ga", 0.8185, 0.9593, 0.001], ["Ga", 0.5606, 0.7173, 0.9977], ["Ga", 0.7701, 0.4889, 0.9975], ["O", 0.5858, 0.2496, 0.9406], ["O", 0.9583, 0.9513, 0.8974], ["O", 0.6156, 0.4629, 0.807], ["O", 0.561, 0.2929, 0.688], ["Zr", 0.9782, 0.6092, 0.828], ["O", 0.9128, 0.915, 0.5735], ["Hf", 0.4822, 0.1446, 0.6627], ["Zr", 0.4683, 0.2507, 0.8899], ["O", 0.0943, 0.1424, 0.8805], ["Hf", 0.3045, 0.7543, 0.5349], ["Hf", 0.927, 0.3159, 0.7805], ["O", 0.0421, 0.7747, 0.8523], ["Hf", 0.2045, 0.0599, 0.6794], ["O", 0.8268, 0.4143, 0.4774], ["O", 0.0424, 0.1638, 0.7967], ["O", 0.3665, 0.426, 0.4603], ["O", 0.4081, 0.4014, 0.6254], ["O", 0.4104, 0.4109, 0.8699], ["O", 0.1299, 0.6358, 0.794], ["O", 0.0676, 0.4804, 0.5005], ["O", 0.892, 0.3828, 0.975], ["O", 0.25, 0.0184, 0.9458], ["O", 0.8139, 0.1871, 0.8044], ["O", 0.9506, 0.3168, 0.846], ["Hf", 0.7313, 0.6465, 0.9042], ["O", 0.5835, 0.4752, 0.5455], ["O", 0.5119, 0.9777, 0.8183], ["Hf", 0.1936, 0.1958, 0.9292], ["O", 0.7305, 0.0111, 0.9585], ["O", 0.7986, 0.5533, 0.5757], ["Hf", 0.3622, 0.8289, 0.6344], ["Zr", 0.7177, 0.5216, 0.7612], ["O", 0.5018, 0.0451, 0.9078], ["Hf", 0.2474, 0.317, 0.6152], ["O", 0.744, 0.8073, 0.675], ["O", 0.5975, 0.1966, 0.8525], ["O", 0.15, 0.7657, 0.5636], ["O", 0.2954, 0.6142, 0.8559], ["O", 0.1176, 0.3556, 0.923], ["O", 0.0484, 0.5224, 0.8758], ["O", 0.2247, 0.2854, 0.4927], ["O", 0.6566, 0.0787, 0.6669], ["Hf", 0.9293, 0.1267, 0.8549], ["Zr", 0.0385, 0.8129, 0.9217], ["O", 0.1976, 0.9183, 0.6389], ["O", 0.8169, 0.682, 0.8407], ["Zr", 0.2385, 0.1305, 0.5202], ["O", 0.6869, 0.0092, 0.5755], ["O", 0.7625, 0.7149, 0.5063], ["O", 0.5419, 0.6329, 0.88], ["O", 0.359, 0.905, 0.568], ["Hf", 0.4855, 0.4544, 0.6805], ["O", 0.4071, 0.8197, 0.8652], ["Hf", 0.3443, 0.9734, 0.8931], ["O", 0.0653, 0.3801, 0.7368], ["O", 0.5694, 0.5641, 0.7228], ["O", 0.5163, 0.9151, 0.6269], ["O", 0.9263, 0.8619, 0.7298], ["Zr", 0.7411, 0.2039, 0.706], ["Zr", 0.2261, 0.7815, 0.8298], ["O", 0.3613, 0.5691, 0.7766], ["O", 0.0902, 0.6261, 0.7101], ["O", 0.9245, 0.1936, 0.728], ["O", 0.5896, 0.9222, 0.5113], ["Zr", 0.6674, 0.0843, 0.8042], ["Zr", 0.7359, 0.6293, 0.6265], ["Hf", 0.2162, 0.4571, 0.8793], ["Hf", 0.2416, 0.4837, 0.5048], ["Hf", 0.9642, 0.0265, 0.7543], ["O", 0.5529, 0.8534, 0.7377], ["O", 0.2084, 0.6644, 0.4861], ["O", 0.1273, 0.0117, 0.7307], ["Hf", 0.7701, 0.8831, 0.5355], ["O", 0.7123, 0.7823, 0.592], ["O", 0.3356, 0.8216, 0.777], ["O", 0.2128, 0.18, 0.5777], ["O", 0.3179, 0.1549, 0.8776], ["O", 0.2811, 0.4332, 0.5638], ["Hf", 0.4447, 0.7049, 0.7428], ["O", 0.5516, 0.6874, 0.7984], ["O", 0.6792, 0.6149, 0.9678], ["O", 0.3846, 0.5971, 0.5245], ["O", 0.5641, 0.1155, 0.7531], ["O", 0.318, 0.1247, 0.7772], ["O", 0.2087, 0.3391, 0.8333], ["Hf", 0.5725, 0.8178, 0.839], ["Hf", 0.4453, 0.525, 0.58], ["Hf", 0.4714, 0.5381, 0.8271], ["O", 0.7179, 0.8866, 0.8044], ["O", 0.767, 0.3559, 0.7438], ["O", 0.4657, 0.7676, 0.9553], ["Hf", 0.688, 0.9261, 0.6318], ["O", 0.7959, 0.4855, 0.8997], ["O", 0.89, 0.7228, 0.9156], ["Zr", 0.3769, 0.6862, 0.912], ["O", 0.9748, 0.7544, 0.6409], ["O", 0.8327, 0.5721, 0.6745], ["O", 0.108, 0.1614, 0.9842], ["O", 0.7651, 0.0304, 0.8628], ["Zr", 0.5028, 0.0118, 0.5617], ["O", 0.9409, 0.9715, 0.814], ["O", 0.2267, 0.8026, 0.9055], ["O", 0.7945, 0.6844, 0.7485], ["O", 0.6153, 0.59, 0.4665], ["O", 0.8601, 0.9377, 0.4862], ["O", 0.2836, 0.5448, 0.9371], ["O", 0.6885, 0.82, 0.8863], ["Zr", 0.1883, 0.5193, 0.7415], ["O", 0.8476, 0.2091, 0.9077], ["Zr", 0.727, 0.5348, 0.5197], ["O", 0.1095, 0.3886, 0.6405], ["Zr", 0.9267, 0.3744, 0.9054], ["O", 0.4759, 0.1467, 0.6017], ["Hf", 0.8517, 0.8608, 0.8546], ["O", 0.4125, 0.0778, 0.5092], ["O", 0.3242, 0.4745, 0.7035], ["O", 0.9455, 0.8693, 0.9814], ["Hf", 0.7337, 0.8514, 0.7388], ["O", 0.107, 0.68, 0.9756], ["O", 0.3845, 0.0112, 0.693], ["O", 0.7758, 0.0323, 0.7413], ["O", 0.3775, 0.7356, 0.6858], ["O", 0.5699, 0.5586, 0.6325], ["Hf", 0.9359, 0.7001, 0.6985], ["Hf", 0.9998, 0.3009, 0.678], ["O", 0.375, 0.6895, 0.5965], ["Zr", 0.4268, 0.9975, 0.7602], ["O", 0.8945, 0.4935, 0.789], ["Hf", 0.0522, 0.8548, 0.6014], ["O", 0.3556, 0.2697, 0.9484], ["O", 0.0713, 0.1541, 0.6588], ["O", 0.1081, 0.0402, 0.4972], ["O", 0.354, 0.8473, 0.4792], ["Zr", 0.205, 0.1607, 0.8225], ["O", 0.3084, 0.2094, 0.6643], ["Zr", 0.6832, 0.1069, 0.9133], ["O", 0.8327, 0.2794, 0.6613], ["O", 0.2336, 0.9638, 0.8408]]}, "structure_after_r2scan": {"lattice_angstrom": [[11.336, 0.0, 0.0], [0.0, 11.336, 0.0], [0.0, 0.0, 31.724]], "sites_fractional": [["Ga", 0.9862, 0.9852, 0.4604], ["Ga", 0.2791, 0.2843, 0.4359], ["Ga", 0.9751, 0.4785, 0.4534], ["Ga", 0.2511, 0.7515, 0.4411], ["Ga", 0.4733, 0.9461, 0.4689], ["Ga", 0.771, 0.2957, 0.4379], ["Ga", 0.4892, 0.51, 0.439], ["Ga", 0.7112, 0.7125, 0.4489], ["As", 0.1147, 0.3801, 0.4001], ["As", 0.3821, 0.1144, 0.4071], ["As", 0.1104, 0.8782, 0.4053], ["As", 0.3724, 0.6347, 0.3948], ["As", 0.6118, 0.3731, 0.3979], ["As", 0.8821, 0.1298, 0.4089], ["As", 0.6137, 0.8731, 0.4096], ["As", 0.8721, 0.6225, 0.4063], ["Ga", 0.9993, 0.2474, 0.357], ["Ga", 0.2466, 0.0018, 0.3605], ["Ga", 0.9977, 0.748, 0.359], ["Ga", 0.2455, 0.5003, 0.356], ["Ga", 0.4919, 0.2371, 0.3567], ["Ga", 0.7477, 0.0014, 0.3626], ["Ga", 0.5055, 0.7582, 0.3563], ["Ga", 0.7514, 0.501, 0.3577], ["As", 0.125, 0.125, 0.3127], ["As", 0.375, 0.375, 0.3127], ["As", 0.125, 0.625, 0.3127], ["As", 0.375, 0.875, 0.3127], ["As", 0.625, 0.125, 0.3127], ["As", 0.875, 0.375, 0.3127], ["As", 0.625, 0.625, 0.3127], ["As", 0.875, 0.875, 0.3127], ["Ga", 0.0, 0.0, 0.268], ["Ga", 0.25, 0.25, 0.268], ["Ga", 0.0, 0.5, 0.268], ["Ga", 0.25, 0.75, 0.268], ["Ga", 0.5, 0.0, 0.268], ["Ga", 0.75, 0.25, 0.268], ["Ga", 0.5, 0.5, 0.268], ["Ga", 0.75, 0.75, 0.268], ["As", 0.125, 0.375, 0.2233], ["As", 0.375, 0.125, 0.2233], ["As", 0.125, 0.875, 0.2233], ["As", 0.375, 0.625, 0.2233], ["As", 0.625, 0.375, 0.2233], ["As", 0.875, 0.125, 0.2233], ["As", 0.625, 0.875, 0.2233], ["As", 0.875, 0.625, 0.2233], ["Ga", 0.0, 0.25, 0.1787], ["Ga", 0.25, 0.0, 0.1787], ["Ga", 0.0, 0.75, 0.1787], ["Ga", 0.25, 0.5, 0.1787], ["Ga", 0.5, 0.25, 0.1787], ["Ga", 0.75, 0.0, 0.1787], ["Ga", 0.5, 0.75, 0.1787], ["Ga", 0.75, 0.5, 0.1787], ["As", 0.125, 0.125, 0.134], ["As", 0.375, 0.375, 0.134], ["As", 0.125, 0.625, 0.134], ["As", 0.375, 0.875, 0.134], ["As", 0.625, 0.125, 0.134], ["As", 0.875, 0.375, 0.134], ["As", 0.625, 0.625, 0.134], ["As", 0.875, 0.875, 0.134], ["Ga", 0.9991, 0.0044, 0.0916], ["Ga", 0.2541, 0.2537, 0.0864], ["Ga", 0.0052, 0.4964, 0.0903], ["Ga", 0.2641, 0.7447, 0.0891], ["Ga", 0.5062, 0.9937, 0.0863], ["Ga", 0.7427, 0.2493, 0.0869], ["Ga", 0.499, 0.4956, 0.0863], ["Ga", 0.7516, 0.7449, 0.091], ["As", 0.1344, 0.3948, 0.0404], ["As", 0.3765, 0.1212, 0.04], ["As", 0.1335, 0.8802, 0.0512], ["As", 0.3814, 0.6234, 0.039], ["As", 0.6161, 0.368, 0.0368], ["As", 0.8754, 0.1232, 0.045], ["As", 0.6457, 0.8648, 0.0415], ["As", 0.8718, 0.6128, 0.0479], ["Ga", 0.989, 0.2705, 0.0066], ["Ga", 0.2088, 0.0284, 0.0027], ["Ga", 0.0058, 0.7462, 0.0152], ["Ga", 0.2113, 0.5571, 0.9901], ["Ga", 0.4759, 0.248, 0.9867], ["Ga", 0.8145, 0.9537, 0.0007], ["Ga", 0.5546, 0.7112, 0.9973], ["Ga", 0.7671, 0.4829, 0.9973], ["O", 0.5792, 0.2427, 0.9399], ["O", 0.9509, 0.9438, 0.8964], ["O", 0.6049, 0.4496, 0.806], ["O", 0.5501, 0.2813, 0.6873], ["Zr", 0.9677, 0.5998, 0.827], ["O", 0.9074, 0.9029, 0.5736], ["Hf", 0.4726, 0.1328, 0.6624], ["Zr", 0.4602, 0.2398, 0.8894], ["O", 0.0866, 0.1343, 0.8793], ["Hf", 0.2964, 0.7433, 0.5343], ["Hf", 0.9175, 0.304, 0.7796], ["O", 0.0348, 0.7627, 0.8525], ["Hf", 0.1957, 0.0459, 0.6789], ["O", 0.8233, 0.4094, 0.4756], ["O", 0.0334, 0.151, 0.7959], ["O", 0.362, 0.4192, 0.4583], ["O", 0.3995, 0.3895, 0.6248], ["O", 0.3998, 0.3983, 0.8685], ["O", 0.1208, 0.6248, 0.7937], ["O", 0.0635, 0.4708, 0.4993], ["O", 0.8882, 0.377, 0.9741], ["O", 0.2427, 0.0099, 0.945], ["O", 0.8058, 0.1707, 0.8023], ["O", 0.9394, 0.305, 0.8447], ["Hf", 0.721, 0.6371, 0.9041], ["O", 0.5763, 0.4671, 0.544], ["O", 0.5011, 0.9661, 0.8181], ["Hf", 0.1862, 0.1862, 0.9285], ["O", 0.7243, 0.0039, 0.9584], ["O", 0.7901, 0.5433, 0.5757], ["Hf", 0.3551, 0.8162, 0.6336], ["Zr", 0.7082, 0.509, 0.7607], ["O", 0.493, 0.0379, 0.9071], ["Hf", 0.2393, 0.3054, 0.6139], ["O", 0.7346, 0.7939, 0.6747], ["O", 0.5891, 0.1869, 0.8515], ["O", 0.1419, 0.7536, 0.5631], ["O", 0.2873, 0.6042, 0.8554], ["O", 0.1103, 0.3454, 0.9215], ["O", 0.0383, 0.5102, 0.8742], ["O", 0.224, 0.2747, 0.4915], ["O", 0.6461, 0.0671, 0.6658], ["Hf", 0.9212, 0.1149, 0.8543], ["Zr", 0.0304, 0.8053, 0.9214], ["O", 0.1904, 0.9051, 0.6382], ["O", 0.8068, 0.6732, 0.8397], ["Zr", 0.2357, 0.1195, 0.5191], ["O", 0.6813, 0.9984, 0.5756], ["O", 0.7606, 0.7053, 0.5062], ["O", 0.5335, 0.6215, 0.8793], ["O", 0.3518, 0.8938, 0.5671], ["Hf", 0.4759, 0.4423, 0.6797], ["O", 0.3981, 0.8091, 0.8644], ["Hf", 0.336, 0.9638, 0.8921], ["O", 0.0559, 0.3648, 0.736], ["O", 0.56, 0.5515, 0.7221], ["O", 0.51, 0.8994, 0.6258], ["O", 0.9182, 0.8476, 0.7298], ["Zr", 0.7322, 0.1901, 0.7055], ["Zr", 0.2169, 0.7705, 0.8295], ["O", 0.352, 0.5555, 0.776], ["O", 0.0803, 0.6089, 0.71], ["O", 0.9152, 0.1805, 0.7272], ["O", 0.586, 0.9096, 0.5111], ["Zr", 0.6554, 0.0744, 0.8047], ["Zr", 0.727, 0.6191, 0.6266], ["Hf", 0.2066, 0.4479, 0.878], ["Hf", 0.237, 0.4726, 0.5036], ["Hf", 0.9539, 0.0136, 0.7538], ["O", 0.5438, 0.8398, 0.7374], ["O", 0.2024, 0.6557, 0.4845], ["O", 0.1172, 0.9989, 0.73], ["Hf", 0.7652, 0.8729, 0.5351], ["O", 0.7056, 0.7717, 0.5913], ["O", 0.3266, 0.8093, 0.7761], ["O", 0.2068, 0.1687, 0.5764], ["O", 0.3094, 0.1456, 0.8762], ["O", 0.2749, 0.421, 0.5628], ["Hf", 0.4358, 0.692, 0.7421], ["O", 0.5415, 0.6747, 0.7979], ["O", 0.6737, 0.6081, 0.9677], ["O", 0.377, 0.5862, 0.5234], ["O", 0.5546, 0.1013, 0.7528], ["O", 0.3077, 0.1136, 0.7757], ["O", 0.1988, 0.332, 0.8308], ["Hf", 0.5634, 0.8057, 0.8381], ["Hf", 0.4378, 0.5131, 0.5792], ["Hf", 0.462, 0.5258, 0.8264], ["O", 0.7071, 0.8761, 0.8039], ["O", 0.7574, 0.3435, 0.7431], ["O", 0.4612, 0.7585, 0.9539], ["Hf", 0.6816, 0.9144, 0.6316], ["O", 0.7901, 0.4785, 0.8987], ["O", 0.8796, 0.7177, 0.9144], ["Zr", 0.3686, 0.6773, 0.9117], ["O", 0.9665, 0.7413, 0.6412], ["O", 0.8228, 0.5598, 0.6745], ["O", 0.1018, 0.1546, 0.9836], ["O", 0.7552, 0.0201, 0.8625], ["Zr", 0.4979, 0.9987, 0.5618], ["O", 0.9307, 0.9583, 0.8133], ["O", 0.2194, 0.7939, 0.9051], ["O", 0.7856, 0.6719, 0.7483], ["O", 0.6121, 0.5849, 0.466], ["O", 0.8546, 0.9301, 0.4855], ["O", 0.2761, 0.5352, 0.9363], ["O", 0.6776, 0.8099, 0.8857], ["Zr", 0.1798, 0.5037, 0.7418], ["O", 0.8387, 0.1995, 0.9068], ["Zr", 0.7221, 0.5249, 0.5193], ["O", 0.0991, 0.3721, 0.639], ["Zr", 0.9189, 0.3648, 0.9044], ["O", 0.4682, 0.1331, 0.6012], ["Hf", 0.8413, 0.8507, 0.8551], ["O", 0.41, 0.0667, 0.5085], ["O", 0.3144, 0.4605, 0.703], ["O", 0.9415, 0.864, 0.9805], ["Hf", 0.7245, 0.8387, 0.7386], ["O", 0.0999, 0.6732, 0.9746], ["O", 0.376, 0.9978, 0.6926], ["O", 0.7676, 0.0173, 0.7385], ["O", 0.3719, 0.7219, 0.6846], ["O", 0.5614, 0.5466, 0.6317], ["Hf", 0.9278, 0.6862, 0.6988], ["Hf", 0.9902, 0.2847, 0.6769], ["O", 0.368, 0.6779, 0.5952], ["Zr", 0.4159, 0.9839, 0.7601], ["O", 0.8849, 0.4816, 0.7885], ["Hf", 0.0452, 0.8408, 0.6017], ["O", 0.3486, 0.2594, 0.9473], ["O", 0.0602, 0.1368, 0.6582], ["O", 0.1061, 0.0305, 0.495], ["O", 0.35, 0.8378, 0.4786], ["Zr", 0.1962, 0.153, 0.8213], ["O", 0.2984, 0.1952, 0.6626], ["Zr", 0.6756, 0.0981, 0.9133], ["O", 0.8229, 0.2633, 0.6602], ["O", 0.226, 0.9531, 0.8398]]}, "definitions": "The barrier for holes is the channel's valence edge less the insulator's, and that for electrons is the insulator's conduction edge less the channel's. By our own rule, the glass's valence edge passes over one filled level for every 20 anions, which in oxides usually puts it 0.2 to 0.7 eV under the highest, and with nitrogen can put it further. Its conduction edge passes over up to as many empty levels that are spread over fewer than ten atoms.", "run_times": ["r²SCAN and HSE06 on the channel's crystal in our DFT code (8 atoms): 46 s on 16 vCPUs (Intel Xeon).", "melt, quench and vibrations of the glass with PET-MAD, 6 runs (99 atoms): 1,323 to 3,395 s each on 4 vCPUs (AMD EPYC, Intel Xeon).", "r²SCAN relaxation of the glass in our DFT code, 6 runs (99 atoms): 97 to 280 s each on 16 vCPUs (AMD EPYC, Intel Xeon).", "levels of the glass in our DFT code, once with HSE06 and twice with dielectric-dependent PBE0, 6 runs (99 atoms): 339 to 911 s each on 16 vCPUs (AMD EPYC, Intel Xeon).", "melt and quench of the insulator on the channel with PET-MAD, 10 runs (226 atoms): 552 to 1,544 s each on 16 vCPUs (AMD EPYC, Intel Xeon).", "r²SCAN relaxation of the stack in our DFT code, 10 runs (226 atoms): 315 to 813 s each on 16 vCPUs (AMD EPYC, Intel Xeon)."]}